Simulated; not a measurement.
{"formula": "La3Rh2Pd2Sn4", "space_group": "Immm", "property": "plasma frequency and Fermi velocity", "method": {"name": "r²SCAN", "program": "The DFT code and BoltzTraP2 26.3.1", "known_error": "In our tests on 28 metals, its plasma frequencies missed the measured ones by 13% in the median and were mostly too high, most of all in the magnets Fe and FeSn, at 1.7 and 2.6 times the measured."}, "notes": ["BoltzTraP2 interpolated the bands from 972 irreducible k-points. The sums over the Fermi surface are at 300 K, without spin–orbit coupling. The plasma frequency is Drude's, unscreened. All electrons are taken to have one mean free path λ, which isn't calculated. Correlations that make electrons heavier are left out."], "structure": {"cell": {"a": 4.283, "b": 4.634, "c": 26.779}, "sites": [["La", "2a", 0, 0, 0], ["La", "4j", 0.5, 0, 0.3487], ["Rh", "4i", 0, 0, 0.2527], ["Pd", "4j", 0.5, 0, 0.0992], ["Sn", "4i", 0, 0, 0.4471], ["Sn", "4j", 0.5, 0, 0.1977]], "relaxed_in": "r²SCAN", "starting_structure": "a calculated one from the Open Quantum Materials Database"}, "values": {"plasma_frequency_eV": 2.78, "rms_fermi_velocity_1e5_m_per_s": 3.79, "resistivity_times_mean_free_path_1e-16_ohm_m2": 25.5, "lowest_plasma_frequency_eV": 2.42, "highest_plasma_frequency_eV": 3.32, "resistivity_times_mean_free_path_along_best_axis_1e-16_ohm_m2": 17.1, "resistivity_times_mean_free_path_along_worst_axis_1e-16_ohm_m2": 37.0}, "ground_state": {"method": "r²SCAN", "program": "dft", "energy_above_hull_meV_per_atom": 39, "magnetic_order": "none"}, "notes_on_the_results": {"notes": ["The plasma frequency is 3.32 eV along a, 2.51 along c and 2.42 along b, with a root mean square of 2.78. On their own k-mesh, these sums have 0.50 states per eV and atom at the Fermi level.", "The resistivity times λ is 17.1 × 10⁻¹⁶ Ω m² along a, 31.1 along b and 37.0 along c, with a harmonic mean of 25.5."]}, "run_times": {"this_property": ["r²SCAN single point with band energies, 7 runs (11 atoms, 200 k-points): from 11 s (bands at 67 k-points) to 42 s (bands at 972 k-points) on 16 vCPUs (AMD EPYC), summing to 2.7 min.", "BoltzTraP2, band interpolation and Boltzmann transport, 4 runs (11 atoms, 10 bands): from 3 s (67 irreducible k-points) to 7 s (972 irreducible k-points) on 4 vCPUs (Intel Xeon), summing to 17 s.", "Together these used 45 vCPU-minutes."]}}